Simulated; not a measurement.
{"formula": "KCuUSe4", "space_group": "P2_1/m", "property": "magnetic ground state among collinear orders", "method": {"name": "r²SCAN+rVV10", "program": "dft", "known_error": "On compounds of Ce, Yb and the actinides in our tests, it told rightly whether a magnet has a net moment or is an antiferromagnet in 29 of 41, and gave moments to 30 of 43 that have no magnetic order. Its competing phases and elements may have used any of our builds. Put on one zero, their energies agreed within 0.13 meV per atom in nine of ten, but about one magnetic run in fifty ended in another state."}, "notes": ["The moments are spins alone, and a site's is that within a sphere whose radius is about 0.4 of its atom's shortest bond.", "A label such as Se1 counts that element's sites, in the structure's order.", "The values with spin–orbit coupling rest on a further run, with no atom moved and the spins started along c. All the others leave it out. A small change in an actinide's spin doesn't show that the coupling matters little.", "A partly filled 5f shell has several states in r²SCAN, and a calculation can end in one that is up to 0.1 eV per atom above the lowest, with another gap and another ranking of the magnetic orders.", "The moments on uranium are the spins alone, without the orbital moment, which opposes the spin and is usually as large or larger. The real moments on uranium, and their order, may be quite different, or they may vanish.", "r²SCAN puts the filled 5f levels of uranium too high and the empty ones too low, which can close a gap.", "r²SCAN+rVV10 can give a metal moments that are too large, or that the real one lacks, and can choose the wrong order."], "caution": "Some of these results are doubtful; see the notes after them.", "structure": {"cell": {"a": 7.055, "b": 5.692, "c": 9.108, "beta": 107.8}, "sites": [["K", "2e", 0.2431, 0.25, 0.0548], ["Cu", "2e", 0.7463, 0.25, 0.6815], ["U", "2e", 0.2772, 0.25, 0.5629], ["Se", "2e", 0.549, 0.25, 0.8466], ["Se", "2e", 0.5747, 0.25, 0.4127], ["Se", "4f", 0.0192, 0.5125, 0.7116]], "relaxed_in": "r²SCAN+rVV10", "starting_structure": "a calculated one from the Alexandria database"}, "values": {"magnetic_order": "antiferromagnetic", "kind_of_order_is_decided_in_this_method": true, "net_moment_μB_per_formula_unit": 0.0, "site_moments_μB": {"U": [1.73, -1.73], "Se1": [0.07, -0.07], "Se2": [0.05, -0.05], "Se3": [0.04, -0.04, 0.0]}, "with_spin_orbit": {"sizes_of_spin_moments_μB": {"U": 1.5}}, "without_it_on_the_same_k_points": {"sizes_of_spin_moments_μB": {"U": 1.69}}, "list_of_orders": [{"order": "the ground state's order (spins opposed in half of the U–U pairs at 4.65 Å, half at 4.67 Å, all at 5.72 Å, none at 7.03 Å and half at 8.13 Å)", "energy_meV_per_magnetic_atom": -1.9}, {"order": "spins opposed in none of the U–U pairs at 4.65 Å, none at 4.67 Å, none at 5.72 Å, none at 7.03 Å and all at 8.13 Å", "energy_meV_per_magnetic_atom": -1.3}, {"order": "spins opposed in half of the U–U pairs at 4.65 Å, half at 4.67 Å, all at 5.72 Å, all at 7.03 Å and half at 8.13 Å", "energy_meV_per_magnetic_atom": -0.5}, {"order": "parallel spins", "energy_meV_per_magnetic_atom": 0}]}, "ground_state": {"method": "r²SCAN+rVV10", "program": "dft", "energy_above_hull_meV_per_atom": 43}, "notes_on_the_results": {"notes": ["By their coarse meshes of k-points, the list's energies can be several meV off.", "Spins are opposed in half of the U–U pairs at 4.64 Å and in half at 4.69 Å. The spins form (010) layers 2.8 Å apart, two up and two down. The pairs that Se bridges at over 140° are U–Se–U at 5.69 Å (141°), all opposed.", "This is the lowest state found from 11 collinear starts. The list's distances and energies, per U, are from rougher runs with fewer k-points, on the structure relaxed from parallel spins. With the two compared states relaxed and with the full k-points, this state lies 7.9 meV per U below parallel spins. The list leaves out further states, from +6.4 up.", "In its magnetic order, a distortion strains the crystal by up to 0.6% and shifts atoms by up to 0.04 Å, which is averaged out in the structure that is given. Before that averaging, U has 8 Se at 2.71 to 3.06 Å.", "Spin–orbit coupling takes the ground state's density of states at the Fermi level from 0.20 to 0.25 per eV per atom."]}}